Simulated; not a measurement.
{"formula": "Sc3Hf2Zn3", "space_group": "Immm", "property": "plasma frequency and Fermi velocity", "method": {"name": "r²SCAN", "program": "The DFT code and BoltzTraP2 26.3.1", "known_error": "In our tests on 28 metals, its plasma frequencies missed the measured ones by 13% in the median and were mostly too high, most of all in the magnets Fe and FeSn, at 1.7 and 2.6 times the measured."}, "notes": ["BoltzTraP2 interpolated the bands from 627 irreducible k-points. The sums over the Fermi surface are at 300 K, without spin–orbit coupling. The plasma frequency is Drude's, unscreened. All electrons are taken to have one mean free path λ, which isn't calculated. Correlations that make electrons heavier are left out."], "structure": {"cell": {"a": 3.289, "b": 4.782, "c": 19.854}, "sites": [["Sc", "2a", 0, 0, 0], ["Sc", "4j", 0.5, 0, 0.3758], ["Hf", "4i", 0, 0, 0.2305], ["Zn", "2c", 0.5, 0.5, 0], ["Zn", "4j", 0.5, 0, 0.1137]], "relaxed_in": "r²SCAN", "starting_structure": "a calculated one from the Alexandria database"}, "values": {"plasma_frequency_eV": 3.07, "rms_fermi_velocity_1e5_m_per_s": 3.49, "resistivity_times_mean_free_path_1e-16_ohm_m2": 19.3, "lowest_plasma_frequency_eV": 2.16, "highest_plasma_frequency_eV": 3.91, "resistivity_times_mean_free_path_along_best_axis_1e-16_ohm_m2": 12.6, "resistivity_times_mean_free_path_along_worst_axis_1e-16_ohm_m2": 33.9}, "ground_state": {"method": "r²SCAN", "program": "dft", "energy_above_hull_meV_per_atom": 41, "magnetic_order": "none"}, "notes_on_the_results": {"notes": ["The plasma frequency is 3.91 eV along a, 2.90 along b and 2.16 along c, with a root mean square of 3.07. On their own k-mesh, these sums have 0.58 states per eV and atom at the Fermi level.", "The resistivity times λ is 12.6 × 10⁻¹⁶ Ω m² along a, 21.6 along b and 33.9 along c, with a harmonic mean of 19.3."]}, "run_times": {"this_property": ["r²SCAN single point with band energies (8 atoms, 336 k-points, bands at 98 k-points): 24 s on 4 vCPUs (AMD EPYC).", "r²SCAN single point with band energies, 4 runs (8 atoms, 336 k-points): from 13 s (bands at 229 k-points) to 23 s (bands at 627 k-points) on 16 vCPUs (AMD EPYC), summing to 65 s.", "BoltzTraP2, band interpolation and Boltzmann transport, 3 runs (8 atoms, 6 bands): from 3 s (98 irreducible k-points) to 5 s (627 irreducible k-points) on 4 vCPUs (AMD EPYC), summing to 12 s.", "Together these used 20 vCPU-minutes."]}}